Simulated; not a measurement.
{"formula": "ZnGa4As4S", "space_group": "R3m", "property": "point defect", "of": {"defect": "As on S's site"}, "method": {"name": "HSE06 supercell at one k-point, with the atoms held where r²SCAN left them after a search in PBEsol, and corrected for its size", "program": "VASP 6.6.1, with our DFT code for the band gap and the permittivities, and pydefect 0.10.1 for the correction"}, "notes": ["Charges from +1 to −1 were calculated, in a supercell of 70 atoms whose images lie 10.5 Å apart. There, at one mean-value k-point, away from Γ, VASP relaxed ten defect structures with PBEsol, and then, with r²SCAN, the best at each charge that the defect held. A relaxation stops, often at its first step in the second functional, once it is predicted to gain under 4 meV more in the first or 8 meV in the second, and that gain is counted. One that runs out of steps may have up to 50 meV left. The size correction (after Kumagai and Oba) uses a static permittivity of 12.3 to 12.8 by axis.", "Only the nearest neighbours are listed, so longer bonds may be left out.", "A shallow level's depth isn't the hybrid's own, since the model takes its mass and permittivity from the study in r²SCAN."], "caution": "Some of these results are doubtful; see the notes after them.", "values": {"host_band_gap_eV": 1.42, "stable_charges": [0, -1], "transition_levels": [{"charges": "0/-1", "above_valence_band_eV": 0.04, "below_conduction_band_eV": 1.39, "kind": "shallow acceptor"}]}, "structure": {"cell": {"a": 3.977, "c": 48.6}, "sites": [["Zn", "3a", 0, 0, 0], ["Ga", "3a", 0, 0, 0.1994], ["Ga", "3a", 0, 0, 0.3978], ["Ga", "3a", 0, 0, 0.6003], ["Ga", "3a", 0, 0, 0.7985], ["As", "3a", 0, 0, 0.1486], ["As", "3a", 0, 0, 0.5496], ["As", "3a", 0, 0, 0.7477], ["As", "3a", 0, 0, 0.9505], ["S", "3a", 0, 0, 0.3501]], "relaxed_in": "r²SCAN", "starting_structure": "a calculated one, made by putting other elements into a structure from the Materials Project or the Crystallography Open Database and relaxing it with the learned potential PET-OMat"}, "ground_state": {"method": "r²SCAN", "program": "our DFT code", "energy_above_hull_meV_per_atom": 22, "magnetic_order": "none"}, "notes_on_the_results": {"notes": ["VASP then ran HSE06 on two of the defect's structures and on the perfect cell, with the atoms held. Those are the states that were stable in r²SCAN or might become so, and the hybrid hasn't tested any other charge. The valence-band top is the perfect cell's highest level, moved by r²SCAN's step from its k-point to the true top, and the gap of 1.4 eV is HSE06's by our DFT code.", "As the Fermi level rises through the gap, the defect's charge goes from 0 to −1. (0/−1) is shallow: no deeper state of its hole was found, and a hydrogen-like model with a calculated band mass of 0.43 free-electron masses binds it by roughly 0.037 eV. No positive state was found to be stable in the gap.", "Counting from the valence-band top, the study from r²SCAN's energies, in the same gap, has (0/−1) shallow, about 0.037 eV from the valence-band top by a hydrogen-like model.", "At a charge of −1, it has 1 Ga at 2.35 Å and 3 Zn at 2.42 Å, where S had 1 Ga at 2.32 Å and 3 Zn at 2.44 Å.", "In HSE06 some of the charge is in a band at a charge of 0, so that state is left out.", "These further numbers aren't settled. A state at a charge of 0 isn't counted, since some of the charge is in a band. If it is counted, then by HSE06's own states, at 0 and −1, (0/−1) lies 0.02 eV above the valence-band top. The energy of so spread a hole depends on the cell. At its one k-point, the perfect crystal's highest filled level lies 0.22 eV below the valence-band top, and the hole gains up to 0.08 eV by exchange with itself.", "The remaining notes are on the crystal's structure and ground state.", "At its size, the gap in r²SCAN is typically 20 to 40% too narrow, by our tests, and can be under half the real one."], "on_the_method": {"known_error": "This sort of defect wasn't checked systematically, but donors' levels deeper than 0.1 eV were 0.3 eV from measured ones on average, and anion vacancies' 0.5 eV."}}, "run_times": {"this_property": ["Our DFT code, r²SCAN single point (10 atoms, 49 k-points): 7 s on 4 vCPUs (Intel Xeon 6975P-C).", "Our DFT code, HSE06 single point with band energies (10 atoms, 100 k-points, bands at 2 k-points): 1.9 min on 16 vCPUs (AMD EPYC).", "Our DFT code, r²SCAN single point with band energies (10 atoms, 100 k-points, bands at 4 k-points): 11 s on 4 vCPUs (AMD EPYC).", "Our DFT code, r²SCAN DFPT Γ-point phonons, permittivity and Born charges with their ground state (10 atoms, 121 k-points, 484-point k-mesh for the density and further k-points of its own for the field's response): 3.0 min on 16 vCPUs (AMD EPYC).", "pydefect, finite-size charge corrections, 10 runs: 2 to 3 s each on 4 vCPUs, summing to 22 s.", "Its runs, timed or not, include those on the perfect crystal, and the semilocal search for the defect's structures."]}}